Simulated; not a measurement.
{"formula": "BaMo2TeO9", "space_group": "P2_1", "property": "orbital make-up of the electronic states", "method": {"name": "r²SCAN, with Löwdin's projections of the states", "program": "our DFT code", "known_error": "In our tests on 61 crystals, our DFT code and VASP agreed within 0.05 eV on a centre and 1 point on a share nine times in ten, but another choice of orbitals often changes a share by 10 to 60% of itself, and typically moves a centre by 0.1 eV, or by 0.3 for an early metal's d and 0.7 for a metal's p."}, "notes": ["Our DFT code projects the states on free atoms' orbitals, made orthogonal by Löwdin's method, and our own script averages over energy, so counts and shares are approximate.", "A shell's centre is the mean energy of the middle 80% of its filled states, over all its element's atoms, and its marks are the means around their 10% and 90% points. Its count includes its share of the bonds, so a formally empty shell has one too.", "What a shell has below the lowest energy that is counted, as in the 2s bands of N, O and F, is left out, so its count can be short.", "Energies are from the valence-band top, and states are counted down to −12 eV, or −17 for Ba 5p and Te 5s. A shell may have gaps between its marks, so its centre is a mean and needn't be a level. Weight in a distant band can pull a mark far out, and the centre too.", "The shares of the highest filled and the lowest empty state are means over any states that are degenerate with them. Those within 0.3 eV can differ, since a flatter band nearby can outweigh that state.", "The rest of the states lies in shells that aren't named, such as most elements' outer s, or in no orbital, as between the atoms. Most metals' empty p shells aren't projected on, so their neighbours' counts and shares take in part of that weight.", "The empty d shell of Ba is projected on for the shares, and not for the counts.", "The d shell of Ba is wide enough to take in part of the neighbours' states, so its weight in the filled states can be too high.", "These states are calculated without spin–orbit coupling, which would split Ba 5p and Te 5p.", "The remaining notes are on the crystal's structure and ground state.", "In a wide-gap oxide of Ti, V, Nb, Ta, Mo or W, the gap in r²SCAN is typically 0 to 15% below the measured edge of absorption, by our tests."], "values": {"filled_shells": {"Ba 5p": {"electrons_per_atom": 5.9, "centre_eV": -10.23, "lower_mark_eV": -10.3, "upper_mark_eV": -9.3}, "Mo 4d": {"electrons_per_atom": 3.4, "centre_eV": -3.95, "lower_mark_eV": -5.4, "upper_mark_eV": -2.6}, "Te 5s": {"electrons_per_atom": 1.4, "centre_eV": -7.64, "lower_mark_eV": -9.5, "upper_mark_eV": -0.5}, "Te 5p": {"electrons_per_atom": 1.8, "centre_eV": -3.73, "lower_mark_eV": -5.6, "upper_mark_eV": -0.7}, "O 2p": {"electrons_per_atom": 4.8, "centre_eV": -2.25, "lower_mark_eV": -4.9, "upper_mark_eV": -0.5}}, "shares_within_0.3_eV_of_the_valence_band_top_percent": {"O 2p": 84, "Te 5p": 6, "Te 5s": 6, "Mo 4d": 1, "the rest": 3}, "shares_within_0.3_eV_of_the_conduction_band_bottom_percent": {"Mo 4d": 60, "O 2p": 28, "Te 5p": 4, "Ba 5d": 1, "the rest": 6}, "shares_of_the_highest_filled_state_percent": {"O 2p": 82, "Te 5s": 7, "Te 5p": 7, "the rest": 3}, "shares_of_the_lowest_empty_state_percent": {"Mo 4d": 62, "O 2p": 27, "Te 5p": 4, "Ba 5d": 2, "the rest": 6}}, "structure": {"cell": {"a": 5.566, "b": 7.488, "c": 8.852, "beta": 90.74}, "sites": [["Ba", "2a", 0.2221, 0, 0.4333], ["Mo", "2a", 0.2759, 0.5273, 0.2719], ["Mo", "2a", 0.2893, 0.7065, 0.8254], ["Te", "2a", 0.1168, 0.2682, 0.9227], ["O", "2a", 0.0029, 0.1492, 0.6947], ["O", "2a", 0.0393, 0.4864, 0.8312], ["O", "2a", 0.0484, 0.3492, 0.1289], ["O", "2a", 0.2103, 0.6868, 0.0578], ["O", "2a", 0.211, 0.7237, 0.6343], ["O", "2a", 0.2737, 0.3727, 0.4183], ["O", "2a", 0.4716, 0.9081, 0.8566], ["O", "2a", 0.4844, 0.0495, 0.171], ["O", "2a", 0.4823, 0.6845, 0.3363]], "relaxed_in": "r²SCAN", "starting_structure": "a measured one from the Crystallography Open Database"}, "ground_state": {"method": "r²SCAN", "program": "our DFT code", "energy_above_hull_meV_per_atom": 4, "magnetic_order": "none"}, "notes_on_the_results": {"notes": ["The highest energy at which Ba 5p holds most of the states is −10.10 eV, and the next band begins 0.65 eV above that."]}, "run_times": {"this_property": ["Our DFT code, r²SCAN single point with density of states, 2 runs (26 atoms, 60 k-points, 560-point k-mesh for the density of states): 2.1 to 2.3 min each on 16 vCPUs (AMD EPYC).", "Of these, the runs added for the analysis of the shells (methods run: r²SCAN) used 33 vCPU-minutes.", "Of these, the runs added for the analysis of the band edges (methods run: r²SCAN) used 37 vCPU-minutes.", "A calculation may also rest on runs that weren't added for it."]}}